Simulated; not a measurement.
{"formula": "CsSb4O6Br", "space_group": "P6/mmm", "property": "band gap", "method": {"name": "HSE06, without phonons or spin–orbit coupling, but for the values that name the coupling", "program": "dft", "known_error": "In our tests on 31 oxides and halides of Zn, Cd, Ga, In, Ge, Sn or Sb, HSE06's gap was nearly always narrower than the measured one, by 0.55 eV on average."}, "notes": ["The change that spin–orbit coupling makes to the gap is from HSE06 made self-consistent with it."], "values": {"band_gap_eV": 3.76, "gap_type": "indirect", "valence_top_at": "L", "conduction_bottom_at": "K", "least_direct_gap_eV": 4.0, "least_direct_gap_at": "Γ", "band_gap_with_spin_orbit_eV": 3.74, "least_direct_gap_with_spin_orbit_eV": 3.9}, "structure": {"cell": {"a": 5.746, "c": 9.559}, "sites": [["Cs", "1a", 0, 0, 0], ["Sb", "4h", "1/3", "2/3", 0.2943], ["O", "6i", 0.5, 0, 0.1832], ["Br", "1b", 0, 0, 0.5]], "relaxed_in": "r²SCAN+rVV10", "starting_structure": "a calculated one, made by putting other elements into a structure from the Materials Project or the Crystallography Open Database and relaxing it with the learned potential PET-OMat"}, "ground_state": {"method": "r²SCAN+rVV10", "program": "dft", "energy_above_hull_meV_per_atom": 55, "band_gap_eV": 3.18, "band_gap_with_spin_orbit_eV": 3.15, "magnetic_order": "none"}, "run_times": {"this_property": ["HSE06 single point with band energies, 2 runs (12 atoms): 8 s (18 k-points, bands at 1 k-point) and 21 s (32 k-points, bands at 3 k-points) on 16 vCPUs (Intel Xeon).", "HSE06+SOC single point with band energies (12 atoms, 18 k-points, bands at 1 k-point): 90 s on 16 vCPUs (Intel Xeon).", "Together these used 32 vCPU-minutes."]}}